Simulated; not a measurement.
{"film": "amorphous In–Ga oxide (In:Ga = 1:2)", "defect": "one or two trapped holes", "series": "Trapped holes in amorphous In–Ga oxide (In:Ga = 1:2), from site to site", "method": "Plane-wave PAW DFT in our DFT code, at the one k-point (¼, ¼, ¼) and at the film's own fixed lattice. r²SCAN found the structures, with the middle of a smooth cutoff at 330 eV in the searches and then at 540 eV. HSE06, DD-PBE0 and HISS are single points at those structures, at 510 eV. DD-PBE0 has 1/ε∞ = 0.284 of exact exchange, by the film's calculated ε∞, and HISS is a double range-separated hybrid. An even number of electrons was relaxed without spin, and then tested for a lower magnetic state in r²SCAN, but not in the hybrids. \"HSE06, relaxed\" is no single point, but has each structure converged again in HSE06. At each charge DFT relaxed starting structures about the site. Where a first round of those gave a form of the wanted sort, with an even number of electrons, a learned potential proposed more. The lowest form of that sort was taken, which needn't be the lowest in the cell. Where hops were searched, it then settled, step by step, into any lower minimum that it reaches with its charge kept, either over less than 0.2 eV or, if that minimum is no hop away, by a way no higher than its lowest hop. The film wasn't annealed about it. No atom comes or goes, and charge 0 is the perfect film. At +2 two O are bonded, as a peroxide. The first starts lay within about 3.5 Å of the chosen O, and were followed wherever they relaxed to. At +1 one hole is trapped, within 4.2 Å of the chosen O, and may lie on other atoms. A single hole counts as trapped if two atoms have at least 0.45 of its spin in r²SCAN, by Hirshfeld's moments. r²SCAN tends to spread a hole, and to distort the film too little about it. It may find none where a hybrid would, and the hybrids' single points may bind one too weakly. That, or a missed form, would make the correlation energy U too low. So a hole was also relaxed in HSE06 directly, with the metals pushed back from one O near the defect, and the spin set there. It began from r²SCAN's lowest minimum, or from the form with no hole, and r²SCAN's starts may include its result. In \"HSE06, relaxed\", levels and comparisons between sites take the lower of the two forms, unless that hole went over 4.2 Å away. Where it's over 0.1 eV the lower, those comparisons leave out the other methods' values that involve this charge, as a film's means always do. They leave out those values in every method where HSE06's hole didn't stay at the defect, and r²SCAN's lies over 0.2 eV above one that spread or went elsewhere. A formation energy has the Fermi level at the same method's conduction edge and has Kumagai and Oba's correction for a charge's images. A level (q/q′) is the Fermi level at which those charges' lowest forms tie. Unless they say otherwise, levels are counted from the same method's conduction edge in the perfect cell, with its atoms at rest, so a positive one is in the band. The valence edge is that cell's highest filled level, and a level under it means that the holes would rather be in the band. Two charges' forms may lie at different places, and what is calculated from both then includes the energy of that move. The edges are from a 2×2×2 mesh through Γ. Electrons that spread over more than a quarter of the atoms are the band's, and give no value. Atoms' charges and spins, lengths and harmonic wavenumbers are r²SCAN's, the last with all but the defect's own atoms held. A free energy adds the ideal gases, those atoms' modes and an O₂'s spin states, less the chosen O's three modes for each O of the film that those atoms include or replace, and no other change in the film's vibrations or edges. To see whether the glass itself had relaxed, each of r²SCAN's forms was undone and relaxed, which can miss a gain. A form one hop away wasn't, and may include one. It's the end of a hop that was recorded, and others may end lower. In, Ga and Zn count as bonded to O, F or N within 2.65, 2.35 and 2.5 Å, and to Cl within 0.35 more. Two anions are bonded within 2.1 Å, or 2.3 with Cl. A metal's count of O leaves out an added O₂. Its bond to O is broken or made if it passes that length by 0.15 Å on both sides. Coordinates are in Å from the middle of the defect's anions, or from the O that has most of a lone hole, as are a form's distances to the chosen site and to other forms. The film's change leaves out any atom that is added or taken out, with its bonds.", "film's_making": "The film is modelled by 8 cubic, periodic and stoichiometric cells of 180 atoms, with no surface and no hydrogen of their own. A learned potential cooled each from a melt, at 10 K/ps from 1,900 to 700 K, at no pressure. r²SCAN relaxed the cells to zero pressure, though a cube keeps a shear stress of about 1 GPa, and aged them: it put a vacancy (neutral, and +2) or a proton at each O, or a hydride beside each metal atom, relaxed, undid that and relaxed again, and kept any form that was over 0.04 eV lower with no O–O or metal–metal bond. A wider search can still find lower ones. A sputtered or ALD film isn't made so, and its structure may differ.", "known_errors": "At 30 sites of ten such defects in three compositions, r²SCAN's search was repeated with up to twice the starts and other random shakes. Of their 55 forms, 51 kept their energy within 0.05 eV. The other four differed by 0.3 to 0.5 eV (20 to 35% of r²SCAN's mean gap), two each way, so a search can miss a lower form. In cells four times as large, relaxed again in r²SCAN at the lower cutoff and with no new search, 55 formation energies moved by 0.13 eV, and 39 levels by 0.12 (root mean squares; both about 9% of that gap). Those of charged added O, of two holes and of two trapped electrons moved by up to 0.5. One lone hole spread further there. At the same structures, 16 r²SCAN levels differed in VASP by 0.04 eV, and 47 formation energies by 0.08 (root mean squares; 3 and 6% of that gap). From each method's conduction edge, 27 two-electron levels of added O, and of N, F or Cl in an O's place, lay on average 0.60 eV higher in r²SCAN than in the RPA with G₀W₀'s edge, and 0.42 higher in HSE06 (20 and 14% of G₀W₀'s gap). DD-PBE0's and HISS's differed from the RPA's by 2 and 4% of it (root mean squares).", "lab_check": "No energy or level of this defect in an amorphous film was compared with a measurement, so those and their trends with composition are unchecked. We found no sound measured energy of a peroxide of In, Ga or Zn. In crystals, the enthalpies of making Li₂O₂, SrO₂ and BaO₂ from their metals' oxides and O₂ were compared with measured ones, at 298 K and with r²SCAN's harmonic modes. HSE06's were too high by 0.29 eV for each added O (a root mean square; 49% of their size), which misses our bar of 0.2 eV, DD-PBE0's by 49%, HISS's by 41% and r²SCAN's by 27%. HSE06's changes between metals were off by 17% of the measured changes, within our bar of 50%. In crystalline β-Ga₂O₃ a spin resonance is put down to a hole that traps itself on one O, though that is disputed. r²SCAN's search found none there, which is a miss. HSE06's direct relaxation was added after that, and so doesn't count, but traps one, with its level 0.14 eV (3% of the gap) over the valence edge. HSE06's gap of amorphous InGaZnO₄ is 21% under measured ones, and DD-PBE0's and HISS's are 8 to 9% over.", "cell": {"atoms": "In24 Ga48 O108", "side_Å": 13.04, "film's_density_g/cm³": 5.82}, "site": "cell 5, site 136, an O that was chosen for having the largest share of its cell's highest filled level in r²SCAN", "that_O_in_the_perfect_film": {"its_metals_(and_how_many_O_each_has)": "Ga at 1.95 Å (5 O), In at 2.14 Å (5 O), In at 2.23 Å (6 O)", "Bader_charge_e": -1.31, "electron's_potential_energy_over_the_mean_at_O_eV": 0.82, "atoms_within_3.5_Å_of_it_xyz": "O 0.00 0.00 0.00; Ga 0.22 -1.84 -0.63; In 1.45 1.19 1.02; In -1.91 -0.54 1.02; Ga -1.42 0.59 -2.04; O -0.44 -1.01 -2.39; O -0.92 -2.44 0.74; O -1.11 2.30 -1.18; O 1.92 -2.15 0.20; O -2.74 -0.33 -0.94; O 1.79 -0.22 2.55; O 0.10 2.38 2.03; O 2.35 2.06 -0.61; O -1.33 -0.32 3.03; O -2.75 1.53 1.52"}, "cell's_gap_eV": {"r²SCAN": 1.83, "HSE06": 2.89, "DD-PBE0": 3.92, "HISS": 3.87, "HSE06, relaxed": 2.94}, "calculated_static_permittivity_in_the_correction": 12.8, "charges": [{"charge": "+2", "starting_structures": "51", "it_is": "a peroxide ion", "bonds": ["O–O at 1.498 Å"], "its_anions": [{"atom": "O", "its_metals_(and_how_many_O_each_has)": "Ga at 2.06 Å (5 O), In at 2.36 Å (6 O), In at 2.46 Å (6 O)", "Bader_charge_e": -0.75}, {"atom": "O", "its_metals_(and_how_many_O_each_has)": "In at 2.26 Å (5 O), In at 2.32 Å (6 O)", "Bader_charge_e": -0.69}], "from_the_chosen_site_Å": 1.24, "film's_change": {"furthest_move": "O by 0.88 Å", "move_over_0.5_Å": "2 O and 1 In", "bonds_broken": "1 Ga–O"}, "atoms_within_3.5_Å_xyz": "O -0.27 0.55 -0.44; O 0.27 -0.55 0.44; Ga -1.16 -0.63 -1.88; In 1.98 0.42 1.54; In -1.08 2.06 1.18; In -1.57 -1.63 1.33; In 1.45 1.56 -1.88; O -2.36 -1.49 -0.66; O -0.02 -2.16 -1.94; O 0.50 1.44 2.52; O 2.80 0.94 -0.26; O -2.34 0.42 1.86; O 0.32 0.16 -3.07; Ga 0.69 -3.18 -0.46", "its_own_atoms'_wavenumbers_cm⁻¹": [846, 438, 379, 326, 273, 213], "formation_energy_eV": {"r²SCAN": 2.58, "HSE06": 2.98, "DD-PBE0": 3.87, "HISS": 3.88, "HSE06, relaxed": 3.04}, "of_which_the_images'_correction_in_r²SCAN_eV": 0.43}, {"charge": "+1", "starting_structures": "11", "atoms_with_at_least_0.1_of_the_hole's_spin": [{"atom": "O", "its_metals_(and_how_many_O_each_has)": "Ga at 2.11 Å (5 O), In at 2.20 Å (5 O), In at 2.28 Å (6 O)", "Bader_charge_e": -0.93, "spin": 0.62}, {"atom": "O", "its_metals_(and_how_many_O_each_has)": "Ga at 1.93 Å (5 O), In at 2.18 Å (6 O), In at 2.24 Å (6 O)", "Bader_charge_e": -1.16, "spin": 0.28, "from_the_first_Å": 2.32}], "from_the_chosen_site_Å": 0.2, "film's_change": {"furthest_move": "O by 0.63 Å", "move_over_0.5_Å": "1 O and 1 In", "bonds_made": "1 In–O"}, "atoms_within_3.5_Å_xyz": "O 0.00 0.00 0.00; Ga 0.16 -1.92 -0.87; In 1.47 1.33 0.95; In -2.03 -0.56 0.86; O -0.76 1.89 -1.10; O -0.94 -2.39 0.56; O -0.52 -1.02 -2.50; O 1.84 -2.14 0.00; Ga -1.56 0.59 -2.28; O 1.73 -0.18 2.39; O -2.81 -0.36 -1.13; O 0.03 2.42 1.92; O 2.36 2.02 -0.76; O -1.40 -0.34 2.86; O -2.82 1.49 1.34; In -1.51 3.09 0.56; Ga 0.24 -0.84 3.37", "formation_energy_eV": {"r²SCAN": 1.33, "HSE06": 1.73, "DD-PBE0": 2.18, "HISS": 2.22, "HSE06, relaxed": 1.77}, "of_which_the_images'_correction_in_r²SCAN_eV": 0.1, "the_hole_as_it_relaxed_in_HSE06_directly,_with_that_method's_lengths_and_spins": {"atoms_with_at_least_0.1_of_the_hole's_spin": [{"atom": "O", "its_metals_(and_how_many_O_each_has)": "Ga at 2.15 Å (5 O), In at 2.20 Å (5 O), In at 2.28 Å (6 O)", "spin": 0.7}, {"atom": "O", "its_metals_(and_how_many_O_each_has)": "Ga at 1.93 Å (5 O), In at 2.17 Å (6 O), In at 2.22 Å (6 O)", "spin": 0.23, "from_the_first_Å": 2.31}], "from_the_chosen_site_Å": 0.22, "from_the_other_charges'_forms_Å": {"+2": 1.3}, "film's_change": {"furthest_move": "O by 0.63 Å", "move_over_0.5_Å": "1 O and 1 In"}, "formation_energy_eV": {"HSE06, relaxed": 1.77}}}], "between_the_charges'_forms_in_r²SCAN_Å": {"+2 and +1": 1.3}, "levels_from_the_conduction_edge_eV": {"(+2/0)": {"r²SCAN": -1.29, "HSE06": -1.49, "DD-PBE0": -1.94, "HISS": -1.94, "HSE06, relaxed": -1.52}, "(+2/+1)": {"r²SCAN": -1.25, "HSE06": -1.25, "DD-PBE0": -1.69, "HISS": -1.66, "HSE06, relaxed": -1.27}, "(+1/0)": {"r²SCAN": -1.33, "HSE06": -1.73, "DD-PBE0": -2.18, "HISS": -2.22, "HSE06, relaxed": -1.77}}, "those_levels_over_the_valence_edge_eV": {"(+2/0)": {"r²SCAN": 0.54, "HSE06": 1.4, "DD-PBE0": 1.99, "HISS": 1.93, "HSE06, relaxed": 1.42}, "(+2/+1)": {"r²SCAN": 0.58, "HSE06": 1.64, "DD-PBE0": 2.23, "HISS": 2.22, "HSE06, relaxed": 1.67}, "(+1/0)": {"r²SCAN": 0.5, "HSE06": 1.15, "DD-PBE0": 1.74, "HISS": 1.65, "HSE06, relaxed": 1.17}}, "correlation_energy_U,_the_second_electron's_level_less_the_first's_eV": {"r²SCAN": -0.08, "HSE06": -0.48, "DD-PBE0": -0.5, "HISS": -0.56, "HSE06, relaxed": -0.5}, "note_on_the_runs": "A run of rough relaxations has up to four, with the time of all and the steps of the longest.", "run_times": ["rough r²SCAN relaxations of a search, in our DFT code, 27 runs (180 atoms): 89 to 1,714 s each on 4 vCPUs (AMD EPYC, Intel Xeon).", "relaxations with a learned potential, and not DFT (180 atoms): 9 s on one shared H100.", "r²SCAN relaxation and single point, in our DFT code, 3 runs (180 atoms): 240 to 1,048 s each on 8 vCPUs (AMD EPYC, Intel Xeon).", "single points in HSE06, DD-PBE0, HISS, with the search for lower states, in our DFT code, 3 runs (180 atoms): 40 to 95 s each on one H100.", "HSE06 relaxation and single point, in our DFT code, 4 runs (180 atoms): 21 to 61 s each on one H100.", "r²SCAN force constants by finite differences, in our DFT code, 2 runs (180 atoms): 412 to 1,084 s each on 8 vCPUs (AMD EPYC, Intel Xeon).", "single points in r²SCAN, HSE06, DD-PBE0, HISS, with the search for lower states, in our DFT code (180 atoms): 138 s on one H100.", "single points in HSE06, with the search for lower states, in our DFT code (180 atoms): 41 s on one H100."]}